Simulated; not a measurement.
{"material": "amorphous Ge₂₇Se₇₃", "family": "infrared chalcogenide glasses", "design": {"base": "Se", "second": "Ge", "second_percent": 27, "third": null, "third_percent": 0, "fourth": null, "fourth_percent": 0}, "nominal_atomic_percent": {"Ge": 27.0, "Se": 73.0}, "method": "One cell of this glass, which learned potentials quenched from the melt and DFT then relaxed. One cell's values scatter about the glass's. The melts were cooled under a load, which was chosen to bring six trial glasses near their measured densities. So fast a quench leaves more disorder than a real glass has, and the composition may really crystallise or unmix. VASP then calculated the cells in r²SCAN+rVV10 at one k-point, without spin. A cell counts as relaxed if no force is over 0.15 eV/Å. A learned potential proposes how the ions follow a strain or a field, and directions in which it slides are pinned. That can leave one cell's modulus a fifth too high. The moduli are Voigt's averages, an upper bound. Neighbours are counted within 0.4 Å of the sum of their covalent radii but not across four-membered rings, and their means are over the atoms. The mean bond length averages each kind of bond's median. The formation energy is from the elements' crystals and molecules, whose runs had their own cutoff and k-meshes, with no correction. The electrons' responses are plain r²SCAN's. The spectrum is of independent electrons on a finer mesh, with the empty bands raised by HSE06's shift. Tauc's line is fitted where α is 100,000 to 400,000 per cm. The index is at 1550 nm, from that spectrum alone. The index leaves out the defects' absorption, below the Tauc gap or under 0.25 eV in r²SCAN. A nearly gapless cell's index can be a fifth from the others'.", "check_against_measurements": {"summary": "Against measurements on chalcogenide films and glasses, this method's mean error, and its root-mean-square error in a change, were: density 3% low and 4% (32 cases, and 1 with no value); Young's modulus 14% low and 20% (32 cases); index 7% high and 11% (18 cases); dielectric constant κ 4% high and 24% (8 cases, and 2 with no value); Tauc gap 22% low and 29% (27 cases). Over amorphous materials of all sorts, they were 1% high and 2% for 50 bond lengths, and 1% high and 13% for 53 coordination numbers. Between like materials the Tauc gap did no better than predicting no change. There were too few cases to judge dielectric constant κ. No formation energy or thermal conductivity was compared.", "properties": {"density": {"bar": "met", "least_change_taken_as_resolved": "10%"}, "Young's modulus": {"bar": "missed, with an error in a change of 20%, against a bar of 13% and 44% for predicting no change", "least_change_taken_as_resolved": "22%"}, "refractive index": {"bar": "missed, with an error in a change of 11%, against a bar of 3.5% and 22% for predicting no change", "least_change_taken_as_resolved": "13%"}, "mean bond length": {"bar": "missed, with an error in a change of 2.7% among films, against a bar of 2% and 22% for predicting no change", "least_change_taken_as_resolved": "4%"}, "mean coordination number": {"bar": "missed, with an error in a change of 13% (15% among films), against a bar of 10% and 69% for predicting no change", "least_change_taken_as_resolved": "17%"}}, "failed": {"Tauc gap, between like materials": "an error in a change of 29%, against a bar of 9% and 24% for predicting no change"}}, "atoms_in_the_cell": {"Ge": 27, "Se": 73}, "density_g_per_cm3": 3.925, "youngs_modulus_gpa": 9.472, "mean_coordination": 2.54, "mean_bond_length_angstrom": 2.377, "formation_energy_ev_per_atom": -0.161, "static_dielectric_constant": 6.879, "refractive_index": 2.32, "tauc_gap_ev": 2.069, "bulk_modulus_gpa": 9.472, "shear_modulus_gpa": 3.552, "electronic_dielectric_constant": 5.305, "hse06_gap_between_levels_at_gamma_ev": 2.28, "failures": [], "structure_from_the_learned_potential": {"cubic_cell_side_angstrom": 14.679, "positions_angstrom": {"Ge": [[6.44, 3.117, 7.063], [6.139, 4.202, 10.596], [12.882, 1.046, 7.379], [4.528, 2.564, 2.329], [10.136, 5.149, 3.291], [12.12, 13.825, 13.912], [0.519, 9.394, 12.99], [0.438, 8.037, 4.427], [8.677, 6.462, 0.498], [2.032, 11.048, 10.253], [3.983, 9.113, 12.517], [0.781, 13.529, 8.181], [11.347, 7.619, 8.887], [2.003, 4.9, 3.255], [12.19, 2.531, 13.718], [4.168, 11.553, 4.322], [11.682, 3.604, 5.456], [9.718, 14.22, 11.113], [13.635, 6.762, 11.137], [0.343, 3.974, 0.718], [10.262, 11.939, 1.891], [4.733, 0.447, 5.311], [12.302, 9.1, 5.435], [5.154, 2.268, 13.43], [7.47, 11.772, 3.23], [12.174, 4.237, 9.031], [6.315, 7.73, 13.781]], "Se": [[6.743, 3.948, 12.891], [7.024, 14.66, 5.5], [5.955, 0.412, 0.002], [1.886, 11.295, 3.775], [4.262, 6.831, 13.064], [7.441, 2.762, 9.212], [11.575, 1.238, 5.432], [7.244, 10.839, 5.43], [14.449, 13.41, 14.099], [11.453, 0.954, 0.636], [6.703, 1.738, 1.793], [6.491, 6.48, 9.99], [10.425, 3.111, 12.197], [10.592, 7.711, 1.099], [6.664, 7.31, 1.394], [11.687, 7.608, 12.296], [12.022, 13.891, 11.533], [4.113, 1.561, 11.432], [12.912, 7.717, 3.61], [10.625, 12.049, 14.248], [3.567, 9.275, 10.194], [9.792, 7.496, 3.306], [9.521, 14.288, 8.696], [10.771, 9.068, 10.692], [9.011, 4.284, 1.378], [1.704, 11.386, 7.953], [10.502, 8.354, 6.832], [0.873, 7.092, 12.466], [6.382, 5.445, 6.454], [8.597, 10.25, 1.818], [11.665, 1.945, 9.219], [10.229, 5.541, 9.291], [4.321, 4.504, 3.671], [5.036, 6.29, 8.154], [7.883, 2.181, 5.386], [0.692, 2.947, 2.859], [5.329, 12.344, 2.422], [13.455, 9.696, 14.537], [5.313, 9.579, 4.996], [11.157, 11.141, 5.084], [13.678, 4.424, 10.862], [3.378, 0.751, 3.364], [8.859, 12.047, 8.486], [12.28, 4.173, 3.247], [6.079, 9.995, 13.168], [12.306, 11.665, 3.08], [14.499, 9.399, 6.272], [1.424, 6.055, 1.242], [13.108, 13.426, 7.865], [14.475, 11.564, 0.871], [4.056, 13.019, 6.191], [7.013, 12.191, 9.901], [3.808, 3.689, 10.483], [8.256, 12.465, 11.888], [1.899, 9.132, 2.862], [1.514, 0.199, 6.384], [4.289, 2.089, 6.983], [8.904, 1.348, 12.43], [1.28, 2.516, 13.74], [14.551, 10.651, 11.104], [1.493, 6.072, 5.255], [8.347, 6.865, 12.866], [1.168, 14.344, 10.394], [3.752, 3.479, 0.267], [9.551, 4.709, 5.563], [12.837, 4.598, 0.013], [13.713, 7.632, 8.951], [9.004, 13.58, 3.081], [14.054, 1.574, 12.58], [13.185, 4.718, 6.932], [2.495, 10.255, 13.937], [0.317, 2.114, 7.081], [3.02, 13.06, 11.036]]}}, "structure_relaxed_by_dft": {"cubic_cell_side_angstrom": 14.84, "positions_angstrom": {"Ge": [[6.495, 3.084, 7.186], [6.228, 4.167, 10.725], [13.034, 1.107, 7.519], [4.571, 2.599, 2.39], [10.243, 5.186, 3.289], [12.223, 13.973, 14.082], [0.515, 9.482, 13.11], [0.425, 8.13, 4.405], [8.781, 6.551, 0.458], [2.012, 11.192, 10.379], [3.992, 9.209, 12.65], [0.798, 13.721, 8.285], [11.522, 7.695, 8.992], [2.001, 4.961, 3.267], [12.314, 2.564, 13.876], [4.193, 11.693, 4.354], [11.742, 3.651, 5.552], [9.885, 14.382, 11.213], [13.862, 6.86, 11.203], [0.31, 4.037, 0.722], [10.308, 12.033, 1.902], [4.782, 0.426, 5.367], [12.451, 9.141, 5.471], [5.255, 2.314, 13.643], [7.517, 11.936, 3.268], [12.377, 4.306, 9.139], [6.386, 7.811, 13.908]], "Se": [[6.816, 3.999, 13.038], [7.083, 14.815, 5.527], [6.094, 0.489, 0.093], [1.893, 11.397, 3.875], [4.315, 6.924, 13.208], [7.548, 2.751, 9.33], [11.645, 1.285, 5.609], [7.265, 11.105, 5.514], [14.561, 13.541, 14.297], [11.506, 0.979, 0.589], [6.784, 1.817, 1.897], [6.501, 6.457, 10.125], [10.566, 3.136, 12.309], [10.667, 7.837, 1.105], [6.734, 7.335, 1.351], [11.919, 7.664, 12.394], [12.18, 14.022, 11.697], [4.199, 1.533, 11.66], [13.052, 7.741, 3.639], [10.714, 12.197, 14.424], [3.583, 9.428, 10.322], [9.922, 7.548, 3.311], [9.712, 14.497, 8.803], [10.961, 9.131, 10.818], [9.142, 4.362, 1.332], [1.654, 11.537, 8.07], [10.671, 8.518, 6.96], [0.923, 7.188, 12.563], [6.415, 5.41, 6.603], [8.611, 10.364, 1.874], [11.884, 2.018, 9.392], [10.434, 5.61, 9.449], [4.301, 4.535, 3.749], [5.033, 6.216, 8.303], [7.917, 2.186, 5.464], [0.711, 2.993, 2.847], [5.367, 12.539, 2.473], [13.592, 9.809, 14.638], [5.393, 9.762, 5.051], [11.294, 11.171, 5.09], [13.928, 4.518, 10.929], [3.421, 0.778, 3.416], [9.143, 12.223, 8.528], [12.361, 4.145, 3.324], [6.108, 10.077, 13.292], [12.37, 11.698, 3.046], [14.667, 9.474, 6.268], [1.41, 6.115, 1.25], [13.264, 13.655, 8.048], [14.62, 11.651, 0.857], [3.987, 13.183, 6.206], [7.261, 12.273, 9.891], [3.903, 3.616, 10.621], [8.43, 12.588, 11.925], [1.787, 9.307, 2.8], [1.498, 0.229, 6.46], [4.358, 2.023, 7.096], [9.056, 1.358, 12.522], [1.274, 2.631, 13.886], [14.7, 10.783, 11.252], [1.54, 6.192, 5.247], [8.428, 6.968, 12.983], [1.16, 14.496, 10.519], [3.849, 3.534, 0.312], [9.608, 4.777, 5.566], [12.948, 4.622, 0.046], [13.895, 7.74, 9.011], [9.095, 13.713, 3.092], [14.209, 1.605, 12.791], [13.276, 4.803, 6.984], [2.498, 10.352, 14.068], [0.317, 2.138, 7.206], [3.02, 13.214, 11.118]]}}, "run_times": ["melt and quench on a learned NEP in LAMMPS, and an anneal on PET-MAD-S 1.6, 6 runs (100 atoms): 756 to 810 s each on 4 vCPUs (AMD EPYC, Intel Xeon).", "r²SCAN+rVV10 relaxation in VASP, 6 runs (100 atoms): 324 to 1,187 s each on 16 vCPUs (AMD EPYC, Intel Xeon).", "r²SCAN response to a field in VASP, 4 runs (100 atoms): 1,143 to 2,182 s each on 16 vCPUs (AMD EPYC, Intel Xeon).", "r²SCAN+rVV10 force constants in VASP, 4 runs (100 atoms): 451 to 739 s each on 16 vCPUs (AMD EPYC, Intel Xeon).", "r²SCAN+rVV10 elastic constants in VASP, 6 runs (100 atoms): 774 to 1,617 s each on 16 vCPUs (AMD EPYC, Intel Xeon).", "HSE06 levels in VASP, 4 runs (100 atoms): 149 to 304 s each on 16 vCPUs (AMD EPYC, Intel Xeon).", "r²SCAN optical spectrum in VASP, 4 runs (100 atoms): 479 to 614 s each on 16 vCPUs (AMD EPYC, Intel Xeon)."]}